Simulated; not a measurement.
{"series": "AlN with 4 Ca on cation sites and 4 Hf on cation sites, in a cell of 48 formula units, as a film", "what_changes": "the strain", "about": "These values are gathered from the members' own records, and the series may have further members that aren't given here. A pair of members is compared in the methods that have both. The methods disagree on it if two put it in opposite orders, each by more than any stated margin, and it's otherwise too close to tell if one is within that margin. Signs are counted likewise. A percentage is null where the mean size is within the margin. Agreement between methods doesn't show that they're right.", "quantities": [{"quantity": "the wurtzite phase's gap, in eV", "methods_and_checks": ["DFT, from structures that the learned potential PET-MAD proposed. Each semilocal functional has its own relaxations, and any other method is a single point on those of r²SCAN+rVV10. A film is a bulk cell, strained from its own composition's stress-free wurtzite phase. The gap counts a defect's level. The nearest checks against measurements follow. The HSE06 gap, against AlScN, AlBN, AlYN and ZnMgO films: 12% off on 13 values (mark 10%); the changes are 39% off; 7 of 8 go the right way. This missed our marks."], "members": [{"member": "-3%", "r²SCAN+rVV10": 2.81, "r²SCAN": 2.83, "PBEsol": 2.39, "LDA": 2.38, "HSE06": 3.62}, {"member": "-2%", "r²SCAN+rVV10": 2.84, "r²SCAN": 2.86, "PBEsol": 2.43, "LDA": 2.41, "HSE06": 3.65}, {"member": "-1%", "r²SCAN+rVV10": 2.87, "r²SCAN": 2.89, "PBEsol": 2.46, "LDA": 2.44, "HSE06": 3.68}, {"member": "0%", "r²SCAN+rVV10": 2.89, "r²SCAN": 2.91, "PBEsol": 2.48, "LDA": 2.46, "HSE06": 3.7}, {"member": "1%", "r²SCAN+rVV10": 2.9, "r²SCAN": 2.93, "PBEsol": 2.5, "LDA": 2.48, "HSE06": 3.71}, {"member": "2%", "r²SCAN+rVV10": 2.91, "r²SCAN": 2.94, "PBEsol": 2.51, "LDA": 2.49, "HSE06": 3.72}, {"member": "3%", "r²SCAN+rVV10": 2.92, "r²SCAN": 2.94, "PBEsol": 2.5, "LDA": 2.47, "HSE06": 3.73}], "agreement": {"margin": 0.03, "all methods": {"on_each_member's_sign": {"agree": 7, "disagree": 0}, "on_each_pair's_order": {"agree": 10, "disagree": 0, "too_close_to_tell": 11}}, "r²SCAN against r²SCAN+rVV10": {"on_each_member's_sign": {"agree": 7, "disagree": 0}, "on_each_pair's_order": {"agree": 11, "disagree": 0, "too_close_to_tell": 10}, "mean_difference": 0.0229, "mean_absolute_difference_as_percent_of_the_mean_size": 0.8, "mean_absolute_difference_in_changes_between_members_as_percent_of_their_mean_size": 10.0}, "PBEsol against r²SCAN+rVV10": {"on_each_member's_sign": {"agree": 7, "disagree": 0}, "on_each_pair's_order": {"agree": 11, "disagree": 0, "too_close_to_tell": 10}, "mean_difference": -0.41, "mean_absolute_difference_as_percent_of_the_mean_size": 14.3, "mean_absolute_difference_in_changes_between_members_as_percent_of_their_mean_size": 20.0}, "LDA against r²SCAN+rVV10": {"on_each_member's_sign": {"agree": 7, "disagree": 0}, "on_each_pair's_order": {"agree": 10, "disagree": 0, "too_close_to_tell": 11}, "mean_difference": -0.43, "mean_absolute_difference_as_percent_of_the_mean_size": 14.9, "mean_absolute_difference_in_changes_between_members_as_percent_of_their_mean_size": 22.0}, "HSE06 against r²SCAN+rVV10": {"on_each_member's_sign": {"agree": 7, "disagree": 0}, "on_each_pair's_order": {"agree": 11, "disagree": 0, "too_close_to_tell": 10}, "mean_difference": 0.81, "mean_absolute_difference_as_percent_of_the_mean_size": 28.2, "mean_absolute_difference_in_changes_between_members_as_percent_of_their_mean_size": 0.0}}}, {"quantity": "the barrier to uniform reversal by the layered hexagonal structure, in meV per formula unit", "methods_and_checks": ["DFT, from structures that the learned potential PET-MAD proposed. Each semilocal functional has its own relaxations, and any other method is a single point on those of r²SCAN+rVV10. A film is a bulk cell, strained from its own composition's stress-free wurtzite phase. A barrier is its top over the starting state, so it leaves out the larger climb from any lower structure on the way. Barriers have no measured values. The nearest checks against measurements follow, for r²SCAN+rVV10. The steepest slope of a uniform reversal's energy against its polarisation, in stress-free cells, against alloy films' coercive fields: 4.0 times as large on 9 values (mark 50%). This missed our marks. In clamped AlScN it's 6 times. Films switch by nuclei and moving walls. That slope's relative changes, against those of coercive fields: the changes are 39% off; 12 of 14 go the right way. This met our marks."], "members": [{"member": "-3%", "r²SCAN+rVV10": 591.5, "r²SCAN": 586.4, "PBEsol": 552.1, "LDA": 566.4, "HSE06": 584.9}, {"member": "-2%", "r²SCAN+rVV10": 513.6, "r²SCAN": 514.4, "PBEsol": 470.3, "LDA": 480.7, "HSE06": 509.2}, {"member": "-1%", "r²SCAN+rVV10": 436.6, "r²SCAN": 440.1, "PBEsol": 393.1, "LDA": 399.9, "HSE06": 433.9}, {"member": "0%", "r²SCAN+rVV10": 364.3, "r²SCAN": 369.7, "PBEsol": 321.9, "LDA": 325.5, "HSE06": 363.0}, {"member": "1%", "r²SCAN+rVV10": 297.7, "r²SCAN": 304.3, "PBEsol": 256.9, "LDA": 257.8, "HSE06": 297.5}, {"member": "2%", "r²SCAN+rVV10": 236.2, "r²SCAN": 243.9, "PBEsol": 197.6, "LDA": 196.1, "HSE06": 237.0}, {"member": "3%", "r²SCAN+rVV10": 179.5, "r²SCAN": 187.8, "PBEsol": 143.4, "LDA": 139.9, "HSE06": 181.1}], "agreement": {"margin": 2.0, "all methods": {"on_each_member's_sign": {"agree": 7, "disagree": 0}, "on_each_pair's_order": {"agree": 21, "disagree": 0}}, "r²SCAN against r²SCAN+rVV10": {"on_each_member's_sign": {"agree": 7, "disagree": 0}, "on_each_pair's_order": {"agree": 21, "disagree": 0}, "mean_difference": 3.89, "mean_absolute_difference_as_percent_of_the_mean_size": 1.4, "mean_absolute_difference_in_changes_between_members_as_percent_of_their_mean_size": 3.0}, "PBEsol against r²SCAN+rVV10": {"on_each_member's_sign": {"agree": 7, "disagree": 0}, "on_each_pair's_order": {"agree": 21, "disagree": 0}, "mean_difference": -40.6, "mean_absolute_difference_as_percent_of_the_mean_size": 10.8, "mean_absolute_difference_in_changes_between_members_as_percent_of_their_mean_size": 1.8}, "LDA against r²SCAN+rVV10": {"on_each_member's_sign": {"agree": 7, "disagree": 0}, "on_each_pair's_order": {"agree": 21, "disagree": 0}, "mean_difference": -36.2, "mean_absolute_difference_as_percent_of_the_mean_size": 9.7, "mean_absolute_difference_in_changes_between_members_as_percent_of_their_mean_size": 3.2}, "HSE06 against r²SCAN+rVV10": {"on_each_member's_sign": {"agree": 7, "disagree": 0}, "on_each_pair's_order": {"agree": 21, "disagree": 0}, "mean_difference": -1.83, "mean_absolute_difference_as_percent_of_the_mean_size": 0.7, "mean_absolute_difference_in_changes_between_members_as_percent_of_their_mean_size": 1.9}}}, {"quantity": "the barrier on the lowest free path found, in meV per formula unit", "methods_and_checks": ["DFT, from structures that the learned potential PET-MAD proposed. Each semilocal functional has its own relaxations, and any other method is a single point on those of r²SCAN+rVV10. A film is a bulk cell, strained from its own composition's stress-free wurtzite phase. A barrier is its top over the starting state, so it leaves out the larger climb from any lower structure on the way. On a free path the rows of atoms needn't reverse in step, so its barrier depends on the cell's size. The main method is r²SCAN+rVV10. The other methods have only the saddle that is highest in the main one. Barriers have no measured values. The nearest checks against measurements follow, for r²SCAN+rVV10. The steepest slope of a uniform reversal's energy against its polarisation, in stress-free cells, against alloy films' coercive fields: 4.0 times as large on 9 values (mark 50%). This missed our marks. In clamped AlScN it's 6 times. Films switch by nuclei and moving walls. That slope's relative changes, against those of coercive fields: the changes are 39% off; 12 of 14 go the right way. This met our marks."]}, {"quantity": "the polarisation that reverses by the layered hexagonal structure, in μC/cm²", "methods_and_checks": ["DFT, from structures that the learned potential PET-MAD proposed. Each semilocal functional has its own relaxations, and any other method is a single point on those of r²SCAN+rVV10. A film is a bulk cell, strained from its own composition's stress-free wurtzite phase. The nearest checks against measurements follow, for r²SCAN+rVV10. The polarisation, against the remanent one of AlScN, AlBN, AlYN, AlGdN, GaScN and ZnMgO films: 7% off on 15 values (mark 10%); the changes are 37% off; 6 of 6 go the right way. This met our marks."], "members": [{"member": "-3%", "r²SCAN+rVV10": 138.7, "r²SCAN": 138.2, "PBEsol": 138.0, "LDA": 140.2}, {"member": "-2%", "r²SCAN+rVV10": 133.4, "r²SCAN": 133.0, "PBEsol": 132.6, "LDA": 134.7}, {"member": "-1%", "r²SCAN+rVV10": 128.0, "r²SCAN": 127.8, "PBEsol": 127.1, "LDA": 129.0}, {"member": "0%", "r²SCAN+rVV10": 122.7, "r²SCAN": 122.6, "PBEsol": 121.5, "LDA": 123.2}, {"member": "1%", "r²SCAN+rVV10": 117.2, "r²SCAN": 117.2, "PBEsol": 115.8, "LDA": 117.1}, {"member": "2%", "r²SCAN+rVV10": 111.6, "r²SCAN": 111.8, "PBEsol": 109.7, "LDA": 110.7}, {"member": "3%", "r²SCAN+rVV10": 105.8, "r²SCAN": 106.3, "PBEsol": 103.4, "LDA": 104.2}], "agreement": {"margin": 0.3, "all methods": {"on_each_member's_sign": {"agree": 7, "disagree": 0}, "on_each_pair's_order": {"agree": 21, "disagree": 0}}, "r²SCAN against r²SCAN+rVV10": {"on_each_member's_sign": {"agree": 7, "disagree": 0}, "on_each_pair's_order": {"agree": 21, "disagree": 0}, "mean_difference": -0.0714, "mean_absolute_difference_as_percent_of_the_mean_size": 0.2, "mean_absolute_difference_in_changes_between_members_as_percent_of_their_mean_size": 2.9}, "PBEsol against r²SCAN+rVV10": {"on_each_member's_sign": {"agree": 7, "disagree": 0}, "on_each_pair's_order": {"agree": 21, "disagree": 0}, "mean_difference": -1.33, "mean_absolute_difference_as_percent_of_the_mean_size": 1.1, "mean_absolute_difference_in_changes_between_members_as_percent_of_their_mean_size": 5.1}, "LDA against r²SCAN+rVV10": {"on_each_member's_sign": {"agree": 7, "disagree": 0}, "on_each_pair's_order": {"agree": 21, "disagree": 0}, "mean_difference": 0.243, "mean_absolute_difference_as_percent_of_the_mean_size": 0.8, "mean_absolute_difference_in_changes_between_members_as_percent_of_their_mean_size": 9.7}}}]}